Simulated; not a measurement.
{"formula": "Cd4BeS5", "space_group": "I-4", "property": "point defect", "of": {"defect": "S on Cd's site"}, "method": {"name": "DD-RSH-CAM supercell at one k-point, with the atoms held where r²SCAN left them after a search in PBEsol, and corrected for its size", "program": "VASP 6.6.1, with our DFT code for the band gap and the permittivities, and pydefect 0.10.1 for the correction"}, "notes": ["Only the nearest neighbours are listed, so longer bonds may be left out.", "The remaining notes are on the crystal's structure and ground state.", "The gap in r²SCAN is typically 20 to 30% too narrow, by our tests."], "caution": "Some of these results are doubtful; see the notes after them.", "values": {"host_band_gap_eV": 3.14, "stable_charges": null, "transition_levels": [{"charges": "+3/+1", "above_valence_band_eV": null, "below_conduction_band_eV": null}, {"charges": "+1/0", "above_valence_band_eV": 0.97, "below_conduction_band_eV": 2.17}, {"charges": "0/-2", "above_valence_band_eV": 2.44, "below_conduction_band_eV": 0.7}]}, "structure": {"cell": {"a": 8.922, "c": 5.691}, "sites": [["Cd", "8g", 0.1045, 0.2902, 0.4999], ["Be", "2a", 0, 0, 0], ["S", "2c", 0, 0.5, 0.25], ["S", "8g", 0.0837, 0.8217, 0.786]], "relaxed_in": "r²SCAN", "starting_structure": "a calculated one, made by putting other elements into a structure from the Materials Project or the Crystallography Open Database and relaxing it with the learned potential PET-OMat"}, "ground_state": {"method": "r²SCAN", "program": "our DFT code", "energy_above_hull_meV_per_atom": 25, "magnetic_order": "none"}, "notes_on_the_results": {"notes": ["Charges from +4 to −2 were calculated, in a supercell of 50 atoms whose images lie 10.6 Å apart. There, at one mean-value k-point, away from Γ, VASP relaxed 28 defect structures with PBEsol, and then, with r²SCAN, the best at each charge that the defect held. A relaxation stops, often at its first step in the second functional, once it is predicted to gain under 4 meV more in the first or 8 meV in the second, and that gain is counted. One that runs out of steps may have up to 50 meV left. The size correction (after Kumagai and Oba) uses a static permittivity of 9.1.", "VASP then ran DD-RSH-CAM on six of the defect's structures and on the perfect cell, with the atoms held. Those are the states that were stable in r²SCAN or might become so, and the hybrid hasn't tested any other charge. The valence-band top is the perfect cell's highest level, moved by r²SCAN's step from its k-point to the true top, and the gap of 3.1 eV is DD-RSH-CAM's by our DFT code. DD-RSH-CAM's share of exact exchange falls from 100% at short range to 18% at long range, which is the inverse of the crystal's electronic permittivity, and is half way between at 0.4 Å.", "At a charge of +2 it was run only without spin, between two states that have spin. So a lower state there may have been missed, and the level that skips it isn't settled.", "As the Fermi level rises through the gap, the defect's charge seems to go from +3 to +1, then 0, then −2. (+3/+1) isn't settled, and came out 0.45 eV above the valence-band top and 2.69 eV below the conduction-band bottom. It takes more than one electron at once, but there the charge +2 lies 0.08 eV higher, so near that a negative U isn't shown. (+1/0) lies 0.97 eV above the valence-band top and 2.17 eV below the conduction-band bottom. (0/−2) lies 2.44 eV above the valence-band top and 0.70 eV below the conduction-band bottom. It takes more than one electron at once, but there the charge −1 lies 0.09 eV higher, so near that a negative U isn't shown.", "Counting from the valence-band top, the study from r²SCAN's energies, in HSE06's gap of 2.6 eV, has (+2/+1) at 0.22 eV; (+1/0) at 0.71 eV; (0/−2) at 1.98 eV. That puts (+2/+1) 2.38 eV, (+1/0) 1.89 eV and (0/−2) 0.62 eV below HSE06's conduction-band bottom.", "At a charge of +3, with one unpaired electron and 69% of the atoms' spin on one S, it has 3 S at 1.99 to 2.20 Å, where Cd had 4 S at 2.54 Å (of which 1 S is now 3.04 Å away), and lies 0.3 Å off the site. At a charge of +1, with one unpaired electron and 69% of the atoms' spin on two S, it has 2 S at 2.07 to 2.10 Å, where Cd had 4 S at 2.54 Å (of which 2 S are now 2.99 Å away), and lies 0.5 Å off the site. At a charge of 0, it has 2 S at 2.13 to 2.17 Å, where Cd had 4 S at 2.54 Å (of which 2 S are now 2.85 to 3.36 Å away), and lies 0.9 Å off the site. At a charge of −2, it has 1 S at 2.14 Å and 1 Cd at 2.58 Å, where Cd had 4 S at 2.54 Å (of which 3 S are now 3.01 to 3.61 Å away), and lies 1.7 Å off the site, and one S atom has moved 1.1 Å away from the defect's site.", "At a charge of +3, DD-RSH-CAM leaves a force of 0.7 eV/Å, net of any in the perfect cell, on an atom, so that state might gain up to some tenths of an eV by relaxing."], "on_the_method": {"known_error": "This sort of defect wasn't checked systematically, but donors' levels deeper than 0.1 eV were 0.4 eV from measured ones on average, and anion vacancies' 0.2 eV."}}, "run_times": {"this_property": ["Our DFT code, r²SCAN DFPT permittivity and Born charges with their ground state (10 atoms, 81 k-points, further k-points of its own for the field's response): 29 s on 16 vCPUs (AMD EPYC).", "Our DFT code, RPA@r²SCAN dielectric matrix at one q-point with its ground state (10 atoms, 3 k-points, 945 empty bands, 150 eV screening cutoff): 23 s on 16 vCPUs (AMD EPYC).", "Our DFT code, DD-RSH-CAM single point (10 atoms, 45 k-points): 37 s on 16 vCPUs (AMD EPYC).", "Our DFT code, r²SCAN single point (10 atoms, 45 k-points): 7 s on 4 vCPUs (Intel Xeon 6975P-C).", "Our DFT code, HSE06 single point (10 atoms, 45 k-points): 35 s on 16 vCPUs (AMD EPYC).", "Our DFT code, r²SCAN single point with band energies (10 atoms, 5×5×5 k-mesh, bands at 4 k-points): 13 s on 4 vCPUs (AMD EPYC).", "Our DFT code, r²SCAN DFPT Γ-point phonons, permittivity and Born charges with their ground state (10 atoms, 81 k-points, further k-points of its own for the field's response): 49 s on 16 vCPUs (AMD EPYC).", "pydefect, finite-size charge corrections, 33 runs: 2 to 3 s each on 4 vCPUs (AMD EPYC), summing to 92 s.", "Its runs, timed or not, include those on the perfect crystal, and the semilocal search for the defect's structures."]}}